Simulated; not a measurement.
{"formula": "La4CoIn3", "space_group": "P4/mmm", "property": "orbital make-up of the electronic states", "method": {"name": "r²SCAN, with Löwdin's projections of the states", "program": "our DFT code", "known_error": "In our tests on 61 crystals, our DFT code and VASP agreed within 0.05 eV on a centre and 1 point on a share nine times in ten, but another choice of orbitals often changes a share by 10 to 60% of itself, and typically moves a centre by 0.1 eV, or by 0.3 for an early metal's d and 0.7 for a metal's p."}, "notes": ["Our DFT code projects the states on free atoms' orbitals, made orthogonal by Löwdin's method, and our own script averages over energy, so counts and shares are approximate.", "A shell's centre is the mean energy of the middle 80% of its filled states, over all its element's atoms, and its marks are the means around their 10% and 90% points. Its count includes its share of the bonds, so a formally empty shell has one too.", "Energies are from the Fermi level, and states are counted down to −12 eV, or −17 for La 5d, In 5s and In 5p. A shell may have gaps between its marks, so its centre is a mean and needn't be a level. Weight in a distant band can pull a mark far out, and the centre too.", "Densities of states are of both spins, and are converged to about 5%, except beside narrow peaks and in dips. Those at the Fermi level are averaged over about 0.1 eV, so beside a steep edge they take in its tail.", "The rest of the states lies in shells that aren't named, such as most elements' outer s, or in no orbital, as between the atoms. Most metals' empty p shells aren't projected on, so their neighbours' counts and shares take in part of that weight.", "The d shell of La is wide enough to take in part of the neighbours' states, so its weight in the filled states and at the Fermi level can be too high.", "The f shell of La is empty in the free atom, so its count is mixed in from other states, and its weight in the filled states and at the Fermi level depends much on the projection.", "These states are calculated without spin–orbit coupling, which would split In 5p.", "The remaining notes are on the crystal's structure and ground state.", "r²SCAN puts the magnetic metals Cr, Fe and Co too low in energy beside many of their compounds, so one that has been made can seem unstable, most of all where that element is among its competing phases.", "r²SCAN can give a metal moments that are too large, or that the real one lacks, and can choose the wrong order."], "structure": {"cell": {"a": 3.718, "c": 16.769}, "sites": [["La", "2g", 0, 0, 0.101], ["La", "2g", 0, 0, 0.3667], ["Co", "1c", 0.5, 0.5, 0], ["In", "1d", 0.5, 0.5, 0.5], ["In", "2h", 0.5, 0.5, 0.2344]], "relaxed_in": "r²SCAN", "starting_structure": "a guess, made by putting other elements into a known structure and scaling its cell"}, "values": {"filled_shells": {"La 5d": {"electrons_per_atom": 2.2, "centre_eV": -1.72, "lower_mark_eV": -4.8, "upper_mark_eV": -0.3}, "La 4f": {"electrons_per_atom": 0.2, "centre_eV": -1.04, "lower_mark_eV": -3.0, "upper_mark_eV": -0.2}, "Co 3d": {"electrons_per_atom": 7.7, "centre_eV": -2.03, "lower_mark_eV": -3.2, "upper_mark_eV": -1.1}, "In 5s": {"electrons_per_atom": 1.2, "centre_eV": -5.3, "lower_mark_eV": -6.3, "upper_mark_eV": -3.2}, "In 5p": {"electrons_per_atom": 2.0, "centre_eV": -1.43, "lower_mark_eV": -3.9, "upper_mark_eV": -0.4}}, "states_at_the_fermi_level_per_eV_per_atom": 0.56, "mean_states_per_eV_per_atom_in_ranges_from_the_fermi_level": {"−1.5 to 0 eV": 0.97, "−0.3 to 0 eV": 0.61, "0 to 0.3 eV": 0.7, "0 to 1.5 eV": 1.0}, "shares_at_the_fermi_level_percent": {"La 5d": 58, "In 5p": 22, "La 4f": 7, "Co 3d": 4, "In 5s": 3, "the rest": 7}, "states_at_the_fermi_level_per_eV_per_atom_of_its_element": {"La 5d": 0.64, "La 4f": 0.079, "Co 3d": 0.16, "In 5s": 0.039, "In 5p": 0.33}}, "ground_state": {"method": "r²SCAN", "program": "our DFT code", "energy_above_hull_meV_per_atom": 58, "magnetic_order": "ferromagnetic"}, "notes_on_the_results": {"notes": ["Within 1.5 eV of the Fermi level the density of states, per eV and atom and averaged over about 0.1 eV, is highest (2.00) at the upper end of that range. Within 1.5 eV of the Fermi level it is lowest (0.56) at the Fermi level."]}, "run_times": {"this_property": ["Our DFT code, r²SCAN single point with density of states (8 atoms, 300 k-points, 1,296-point k-mesh for the density of states, spin-polarised): 61 s on 16 vCPUs (AMD EPYC)."]}}